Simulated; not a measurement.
{"formula": "Fe3Al13", "space_group": "R3c", "property": "surface energy and work function", "of": {"face": "(1 1 -2 0)", "termination": "half a plane of Al, with 2 Al at 0.85 Å beneath it as cut"}, "method": {"name": "r²SCAN on a slab", "program": "dft", "known_error": "In our r²SCAN tests, work functions were 0.2 eV too low on average and up to 0.7 (37 faces of 16 crystals), and five elements' mean surface energies within 21% of measurement; compounds' are untested."}, "notes": ["The slab has no spin, so any moment that Fe would take up at the face is left out.", "The surface stress is rough: in our test on one face of a metal, it went from 0.8 to 1.9 N/m with the mesh and the thickness.", "The cut leaves half of one plane on each side, and a face that ends in a whole plane can have very different values.", "The cut breaks 34.7 Al–Al (2.67 to 2.88 Å) and 15.8 Fe–Al (2.44 to 3.01 Å) bonds per nm², for the two new faces together.", "The slab is bare and stoichiometric. A learned potential (PET-OMat) chose its cut and starting positions, from which r²SCAN relaxed it, with its middle held. A reconstruction may have been missed, and no other thickness was tried.", "The remaining notes are on the crystal's structure and ground state.", "r²SCAN puts the magnetic metals Cr, Fe and Co too low in energy beside many of their compounds, so one that has been made can seem unstable, most of all where that element is among its competing phases."], "values": {"surface_energy_J_per_m2": 1.54, "work_function_eV": 4.18, "tensile_surface_stress_averaged_over_directions_N_per_m": 3.0, "outer_atoms_move_out_from_slab_middle_A": {"Al": -0.08}}, "structure": {"cell": {"a": 14.385, "c": 7.644}, "sites": [["Fe", "18b", 0.001, 0.1736, 0], ["Al", "6a", 0, 0, 0.4895], ["Al", "18b", 0.0012, 0.3611, 0.497], ["Al", "18b", 0.0317, 0.1818, 0.3317], ["Al", "18b", 0.1668, 0.3348, 0.0833], ["Al", "18b", 0.1743, 0.0292, 0.6693]], "relaxed_in": "r²SCAN", "starting_structure": "a calculated one from the Open Quantum Materials Database", "slab": {"atoms": 64, "thickness_A": 14.4, "surface_cell": {"a": 7.64, "b": 8.69, "gamma": 72.9}}}, "ground_state": {"method": "r²SCAN", "program": "dft", "energy_above_hull_meV_per_atom": 15, "magnetic_order": "none"}, "notes_on_the_results": {"notes": ["Another cut of this face gives 1.62 J/m², as the mean of its two sides.", "Another cut of this face gives 1.51 J/m²."]}, "run_times": {"this_property": ["The learned potential PET-OMat, first guess at the structure, which DFT may not use (32 atoms): 13 s on 4 vCPUs (AMD EPYC).", "The learned potential PET-OMat, screening and relaxations of candidate slabs, 4 runs: from 62 s (at most 112 atoms, 1 face) to 4.9 min (at most 200 atoms, 7 faces) on 16 vCPUs, summing to 10 min.", "r²SCAN relaxation in a fixed cell, 6 runs (cell with vacuum): from 72 s (64 atoms, 25 k-points, 8 steps) to 2.9 min (64 atoms, 25 k-points, 5 steps) on 16 vCPUs, summing to 11 min.", "r²SCAN relaxation in a fixed cell (64 atoms, 25 k-points, cell with vacuum, 5 steps): 7 s on one H100 GPU.", "r²SCAN single point, 2 runs: 6 s (64 atoms, 49 k-points, cell with vacuum) and 7 s (32 atoms, 560 k-points) on one H100 GPU.", "r²SCAN single point, 7 runs: from 64 s (32 atoms, 490 k-points) to 4.7 min (64 atoms, 56 k-points, cell with vacuum) on 16 vCPUs, summing to 16 min.", "r²SCAN single point (32 atoms, 504 k-points): 4.3 min on 4 vCPUs (Intel Xeon 6975P-C).", "Together these used 10 vCPU-hours and 20 s of an H100.", "These runs were for 7 cuts of its faces together."]}}